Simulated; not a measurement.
{"formula": "La2TiIr4Ga3", "space_group": "P-4m2", "property": "plasma frequency and Fermi velocity", "method": {"name": "r²SCAN", "program": "The DFT code and BoltzTraP2 26.3.1", "known_error": "In our tests on 28 metals, its plasma frequencies missed the measured ones by 13% in the median and were mostly too high, most of all in the magnets Fe and FeSn, at 1.7 and 2.6 times the measured."}, "notes": ["BoltzTraP2 interpolated the bands from 276 irreducible k-points. The sums over the Fermi surface are at 300 K, without spin–orbit coupling. The plasma frequency is Drude's, unscreened. All electrons are taken to have one mean free path λ, which isn't calculated. Correlations that make electrons heavier are left out."], "values": {"plasma_frequency_eV": 2.66, "rms_fermi_velocity_1e5_m_per_s": 3.1, "resistivity_times_mean_free_path_1e-16_ohm_m2": 22.5, "lowest_plasma_frequency_eV": 1.99, "highest_plasma_frequency_eV": 2.94, "resistivity_times_mean_free_path_along_best_axis_1e-16_ohm_m2": 18.9, "resistivity_times_mean_free_path_along_worst_axis_1e-16_ohm_m2": 36.2}, "structure": {"cell": {"a": 4.237, "c": 10.632}, "sites": [["La", "2g", 0, 0.5, 0.2654], ["Ti", "1a", 0, 0, 0], ["Ir", "1c", 0.5, 0.5, 0.5], ["Ir", "1d", 0, 0, 0.5], ["Ir", "2g", 0, 0.5, 0.8638], ["Ga", "1b", 0.5, 0.5, 0], ["Ga", "2g", 0, 0.5, 0.6224]], "relaxed_in": "r²SCAN", "starting_structure": "a calculated one from the Alexandria database"}, "ground_state": {"method": "r²SCAN", "program": "dft", "energy_above_hull_meV_per_atom": 21, "magnetic_order": "none"}, "notes_on_the_results": {"notes": ["The plasma frequency is 2.94 eV in the ab plane and 1.99 along c, with a root mean square of 2.66. On their own k-mesh, these sums have 0.54 states per eV and atom at the Fermi level.", "The resistivity times λ is 18.9 × 10⁻¹⁶ Ω m² in the ab plane and 36.2 along c, with a harmonic mean of 22.5."]}, "run_times": {"this_property": ["r²SCAN single point with band energies (10 atoms, 256 k-points, bands at 50 k-points): 28 s on 4 vCPUs (AMD EPYC).", "r²SCAN single point with band energies, 4 runs (10 atoms, 256 k-points): from 15 s (bands at 276 k-points) to 32 s (bands at 320 k-points) on 16 vCPUs (AMD EPYC), summing to 92 s.", "BoltzTraP2, band interpolation and Boltzmann transport, 3 runs (10 atoms): from 4 s (8 bands, 50 irreducible k-points) to 5 s (9 bands, 276 irreducible k-points) on 4 vCPUs (AMD EPYC), summing to 13 s.", "Together these used 27 vCPU-minutes."]}}